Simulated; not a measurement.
{"formula": "Pd5Ge2", "space_group": "C2/c", "property": "orbital make-up of the electronic states", "method": {"name": "r²SCAN, with Löwdin's projections of the states", "program": "our DFT code", "known_error": "In our tests on 61 crystals, our DFT code and VASP agreed within 0.05 eV on a centre and 1 point on a share nine times in ten, but another choice of orbitals often changes a share by 10 to 60% of itself, and typically moves a centre by 0.1 eV, or by 0.3 for an early metal's d and 0.7 for a metal's p."}, "notes": ["Our DFT code projects the states on free atoms' orbitals, made orthogonal by Löwdin's method, and our own script averages over energy, so counts and shares are approximate.", "A shell's centre is the mean energy of the middle 80% of its filled states, over all its element's atoms, and its marks are the means around their 10% and 90% points. Its count includes its share of the bonds, so a formally empty shell has one too.", "Energies are from the Fermi level, and states are counted down to −12 eV, or −17 for Ge 4s and Ge 4p. A shell may have gaps between its marks, so its centre is a mean and needn't be a level. Weight in a distant band can pull a mark far out, and the centre too.", "Densities of states are of both spins, and are converged to about 5%, except beside narrow peaks and in dips. Those at the Fermi level are averaged over about 0.1 eV, so beside a steep edge they take in its tail.", "The rest of the states lies in shells that aren't named, such as most elements' outer s, or in no orbital, as between the atoms. Most metals' empty p shells aren't projected on, so their neighbours' counts and shares take in part of that weight."], "values": {"filled_shells": {"Pd 4d": {"electrons_per_atom": 9.3, "centre_eV": -3.07, "lower_mark_eV": -5.2, "upper_mark_eV": -1.3}, "Ge 4s": {"electrons_per_atom": 1.4, "centre_eV": -9.47, "lower_mark_eV": -10.7, "upper_mark_eV": -2.6}, "Ge 4p": {"electrons_per_atom": 2.7, "centre_eV": -4.31, "lower_mark_eV": -6.1, "upper_mark_eV": -0.9}}, "states_at_the_fermi_level_per_eV_per_atom": 0.3, "mean_states_per_eV_per_atom_in_ranges_from_the_fermi_level": {"−1.5 to 0 eV": 0.72, "−0.3 to 0 eV": 0.42, "0 to 0.3 eV": 0.24, "0 to 1.5 eV": 0.31}, "shares_at_the_fermi_level_percent": {"Pd 4d": 52, "Ge 4p": 29, "Ge 4s": 7, "the rest": 12}, "states_at_the_fermi_level_per_eV_per_atom_of_its_element": {"Pd 4d": 0.22, "Ge 4s": 0.07, "Ge 4p": 0.3}}, "structure": {"cell": {"a": 12.81, "b": 6.162, "c": 5.475, "beta": 95.67}, "sites": [["Pd", "4e", 0, 0.0216, 0.25], ["Pd", "8f", 0.0928, 0.3603, 0.9795], ["Pd", "8f", 0.2232, 0.0497, 0.2749], ["Ge", "8f", 0.1115, 0.2505, 0.54]], "relaxed_in": "r²SCAN", "starting_structure": "a calculated one from the Alexandria database"}, "ground_state": {"method": "r²SCAN", "program": "our DFT code", "energy_above_hull_meV_per_atom": 49, "magnetic_order": "none"}, "notes_on_the_results": {"notes": ["Within 1.5 eV of the Fermi level the density of states, per eV and atom and averaged over about 0.1 eV, is highest (1.50) at −1.25 eV. Within 1.5 eV of the Fermi level it is lowest (0.23) at +0.20 eV.", "The remaining notes are on the crystal's structure and ground state.", "Another structure of this formula, one built by analogy with a form of Ni₅Ge₂, in space group P6_3cm, lies 16 meV per atom below the crystal."]}, "run_times": {"this_property": ["Our DFT code, r²SCAN single point with density of states (14 atoms, 7×7×7 k-mesh, 12×12×12 k-mesh for the density of states): 71 s on 16 vCPUs (AMD EPYC)."]}}